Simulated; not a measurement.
{"formula": "ScCu4ZnGa2", "space_group": "R-3m", "property": "relaxed structure and formation energy", "method": {"name": "r²SCAN", "program": "dft", "known_error": "On alloys and other crystals with few anions or none in our tests, it missed measured formation enthalpies by 0.05 eV per atom and volumes by 1.5% on average. Its competing phases and elements may have used any of our builds. Put on one zero, their energies agreed within 0.13 meV per atom in nine of ten, but about one magnetic run in fifty ended in another state."}, "notes": ["A learned potential took the relaxation's first steps, and DFT finished it. No distortion of lower symmetry was looked for, except any that an order of spins or orbitals brings, so the crystal may be unstable against one.", "The hull is built from a list of measured and predicted phases of these elements, in the same method. Most of those were relaxed by a learned potential and then loosely by DFT, which in a few left the potential's cell as it was.", "In our tests the cohesive energies of 22 transition metals missed by 0.4 eV per atom on average, and a compound carries its elements' errors in proportion.", "The states at the Fermi level are averaged over about 0.1 eV.", "A label such as Cu1 counts that element's sites, in the structure's order.", "The formation energy is relative to hcp Sc (ferromagnetic in r²SCAN, unlike the real metal; the moments lower that metal by about 40 meV per Sc atom), fcc Cu, hcp Zn and α-Ga.", "Our list of phases has no other structure of this formula, so none was compared."], "values": {"formation_energy_eV_per_atom": -0.205, "energy_above_hull_meV_per_atom": 92, "cohesive_energy_eV_per_atom": 3.55, "band_gap_eV": 0.0, "states_at_fermi_level_per_eV_per_atom": 0.43, "unenhanced_sommerfeld_coefficient_mJ_per_K2_per_mol_of_atoms": 1.01, "density_g_per_cm3": 7.45, "volume_Å3_per_atom": 14.05, "magnetic_order": "none", "dimensions_of_bonding": 3, "is_polar": false, "nearest_neighbours_Å": {"Cu–Zn": 2.39, "Cu–Ga": 2.44, "Sc–Cu": 2.76}, "neighbours": {"Sc": "8 Cu (6 at 2.76 and 2 at 2.90 Å) and 6 Ga at 3.01 Å", "Cu1": "3 Zn at 2.55 Å, 4 Ga (3 at 2.63 and 1 at 2.80 Å), 6 Cu (3 at 2.84 and 3 at 2.96 Å) and 1 Sc at 2.90 Å", "Cu2": "1 Zn at 2.39 Å, 3 Ga at 2.44 Å, 3 Sc at 2.76 Å and 3 Cu at 2.84 Å", "Zn": "8 Cu (2 at 2.39 and 6 at 2.55 Å) [cube]", "Ga": "7 Cu (3 at 2.44, 3 at 2.63 and 1 at 2.80 Å) and 3 Sc at 3.01 Å"}, "shortest_distances_of_other_pairs_Å": {"Zn–Ga": 3.08}, "lowest_mixture_of_other_formulas": [{"formula": "Cu3Zn", "space_group": "Pm-3m", "share_of_atoms": 0.477, "formation_energy_eV_per_atom": -0.076, "structure_is_by_analogy": true}, {"formula": "Sc2CuGa3", "space_group": "P3m1", "share_of_atoms": 0.333, "formation_energy_eV_per_atom": -0.629, "structure_is_by_analogy": true}, {"formula": "ScCu6Ga6", "space_group": "Immm", "share_of_atoms": 0.181, "formation_energy_eV_per_atom": -0.277, "structure_is_from": "Alexandria"}, {"formula": "Cu5Zn8", "space_group": "I-43m", "share_of_atoms": 0.009, "formation_energy_eV_per_atom": -0.126, "structure_is_from": "the Materials Project"}], "energy_above_that_mixture_meV_per_atom": 92}, "structure": {"cell": {"a": 4.154, "c": 22.558}, "sites": [["Sc", "3a", 0, 0, 0], ["Cu", "6c", 0, 0, 0.1284], ["Cu", "6c", 0, 0, 0.3941], ["Zn", "3b", 0, 0, 0.5], ["Ga", "6c", 0, 0, 0.2525]], "relaxed_in": "r²SCAN", "before_relaxation": {"source": "a calculated one from the Alexandria database", "space_group": "R-3m", "cell": {"a": 4.215, "c": 22.694}, "sites": [["Sc", "3a", 0, 0, 0], ["Cu", "6c", 0, 0, 0.1283], ["Cu", "6c", 0, 0, 0.3924], ["Zn", "3b", 0, 0, 0.5], ["Ga", "6c", 0, 0, 0.2539]]}}, "notes_on_the_results": {"notes": ["No lower state came from starting with parallel or opposed spins."]}, "run_times": {"relaxation_and_ground_state": ["The learned potential PET-MAD, first guess at the structure, which DFT may not use (8 atoms): 15 s on 4 vCPUs (AMD EPYC).", "r²SCAN single point, 8 runs: from 5 s (8 atoms, 100 k-points, spin-polarised) to 23 s (16 atoms, 169 k-points, spin-polarised, light settings) on 4 vCPUs (AMD EPYC), summing to 91 s.", "r²SCAN single point, 2 runs (16 atoms, 196 k-points, spin-polarised, light settings): 17 to 20 s each on 16 vCPUs (AMD EPYC).", "r²SCAN relaxation (8 atoms, 392 k-points, 7 steps): 21 s on 4 vCPUs (AMD EPYC).", "r²SCAN single point with band energies (8 atoms, 400 k-points, bands at 213 k-points): 9 s on 16 vCPUs (AMD EPYC).", "Together these used 21 vCPU-minutes."]}}